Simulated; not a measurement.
{"property": "migration barrier of a dopant or an impurity", "host": "GeO2", "host_structure": "α-quartz", "guest": "Ag", "defect": "interstitial Ag", "charge": 1, "unpaired_electrons": 0, "choice_of_charge": "A rough first look in r²SCAN tried the charges +2, +1 and 0, and set aside 0, for which it had no lowest form that held its carriers. This one was taken as the lowest of the rest over part of the gap. It needn't be the stable one at a given Fermi level.", "definition": "The highest point of the lowest path that was found on which the guest can travel without end in at least one direction, counted from the defect's lowest form (a form is a relaxed local minimum), at a fixed charge and spin. As for diffusion in equilibrium, the path needn't pass through that form, though a guest that starts there has to get out of it first. The guest may take a host atom's site while that atom stays beside it (within 3.3 Å for the lowest form, unless the path has a lower one, and about 4.7 Å on the way, or 0.3 Å more in the larger cell). It leaves out the energy to form the defect, and any trapping at others.", "method": "Plane-wave PAW DFT in our DFT code, on the host's r²SCAN lattice, with the supercell fixed and all atoms free. Forms were relaxed from many starts and joined by climbing-image elastic bands, in r²SCAN at 420 eV, in 72 sites with one mean-value k-point. The search then went on from its low forms and hops in 243 sites with the Γ point. In all it took 61 relaxations and 15 bands in r²SCAN. r²SCAN's barrier is from single points on the deciding structures, at 520 eV with one mean-value k-point. HSE06's adds to each of those the change from r²SCAN to HSE06 in the 72-site cell, where both relaxed the forms and the bands. HSE06 had no search of its own. The barrier has no spin polarisation. Single points at 420 eV, with the searches' k-points, then tested the lowest form and the highest saddle against r²SCAN's triplet and, if that lay under 2.5 eV above, against a start with opposite spins. Warnings about magnetism can come from those. A charged cell has a uniform background, and no correction, which would nearly cancel in a barrier. There is no zero-point, thermal, spin–orbit or added dispersion term.", "known_errors": "Against measured barriers of interstitials, r²SCAN missed 13 in covalent semiconductors, mostly silicon, by 0.11 eV on average (at worst 0.75 too low); 5 of H, Li and He in TiO₂, SnO₂ and In₂O₃ by 0.42 eV on average (at worst 1.15 too low); and 10 loosely measured ones, most in nitrides, by 0.43 eV on average (at worst 1.15 too low). HSE06 did about as well. None was of a halogen or in HfO₂, ZrO₂ or Al₂O₃, and a measured barrier can include trapping or be along a harder direction. The search can miss a lower form or path. A second one, with other random starts and twice the effort, moved 3 of 97 barriers by over 0.1 eV. VASP, on the same structures, came within 0.02 eV of 18 r²SCAN barriers of closed-shell defects in hosts with a gap, on average, and 0.11 at worst.", "migration_barrier_eV": {"r2SCAN": 0.18, "HSE06": 0.15}, "r2SCAN_barrier_is_for_travel": "along [0 0 1]", "directions": {"about": "These are r²SCAN's as relaxed, and those by extent count from form A. Directions and planes are in the conventional cell, and stand for their equivalents, which together may span more dimensions than one path does. All but the lowest had a lighter search, and so are upper bounds.", "r2SCAN_barriers_by_extent_of_travel_eV": {"along [0 0 1]": 0.18, "in all three dimensions": 1.11}}, "path": {"about": "Structures and energies here are r²SCAN's as relaxed, before the final single points, and energies count from form A. A letter stands for all of a form's copies by symmetry, and a hop may be taken either way. Up to five of the lowest forms are listed, with those on the path. Other atoms than those named may lie well off their sites.", "forms": {"A": {"r2SCAN_energy_eV": 0.0, "is": "Ag between the sites. Nearest to the guest are 2 O at 2.19 Å and 4 O at 2.63 to 2.67 Å."}}, "hops": [{"hop": 1, "between": ["A", "A"], "largest_moves": "Ag by 2.5 Å", "r2SCAN_energies_along_it_eV": [0.0, 0.04, 0.15, 0.18, 0.15, 0.04, 0.0], "is_the_highest": true}], "a_sequence_of_hops_that_repeats": [1], "at_the_highest_saddle": "Nearest to the guest are 4 O at 2.27 to 2.32 Å."}, "r2SCAN_as_relaxed_by_sites_in_the_supercell_eV": {"72": 0.18, "243": 0.18, "72, for the larger cell's form and saddle": 0.18}, "structures": {"about": "The cells are the host's r²SCAN ones. The atoms are those within 4.5 Å of the guest, in Å from it, as r²SCAN relaxed them. The saddle needn't lie beside the lowest form.", "space_group": "P3_121 (152)", "conventional_cell_ang": [[4.986, 0.0, 0.0], [-2.493, 4.318, 0.0], [0.0, 0.0, 5.677]], "supercell_ang": [[-7.48, 12.955, 0.0], [-7.48, -12.955, 0.0], [0.0, 8.637, 17.032]], "lowest_form": ["Ag 0.00 0.00 0.00", "O 2.05 0.66 0.41", "O -1.60 -1.44 -0.41", "O -0.70 2.11 1.40", "O -1.47 1.66 -1.40", "O -1.35 -0.43 2.26", "O 1.05 0.96 -2.26", "Ge -2.52 -0.89 1.02", "Ge 2.03 1.74 -1.02", "O 1.74 -1.98 1.44", "O 0.84 -2.50 -1.44", "Ge -0.70 1.10 2.85", "Ge -0.60 1.16 -2.85", "Ge 2.92 -0.78 0.96", "Ge -0.78 -2.92 -0.96", "O -3.41 0.47 0.43", "O 1.30 3.19 -0.43", "O -1.19 -0.40 -3.36", "O 0.94 0.83 3.36", "Ge -3.17 1.53 -0.96", "Ge 0.26 3.51 0.96", "O -0.86 -3.91 0.46", "O 3.82 -1.21 -0.46", "O -3.53 -2.16 1.59", "O 3.64 1.97 -1.59"], "highest_saddle": ["Ag 0.00 0.00 0.00", "O -2.03 0.88 -0.48", "O 0.25 2.20 0.48", "O 0.49 -1.82 1.36", "O 1.33 -1.34 -1.36", "Ge -1.43 2.48 0.00", "Ge 1.44 -2.49 0.00", "O -1.72 -0.33 2.40", "O 1.15 1.32 -2.40", "Ge -1.19 -1.94 1.93", "Ge 2.27 0.06 -1.93", "O -2.03 -2.44 0.49", "O 3.13 0.54 -0.49", "Ge -2.89 0.24 -1.90", "Ge 1.24 2.63 1.89", "O -1.73 -0.22 -3.12", "O 1.05 1.39 3.12", "O -1.29 -2.84 -2.34", "O 3.11 -0.30 2.34", "O -2.19 3.01 1.44", "O -1.51 3.41 -1.44", "O 0.75 -3.96 -0.57", "O 3.06 -2.63 0.56", "O -3.84 -1.10 -1.34", "O 2.87 2.78 1.34", "Ge -1.18 -1.77 -3.72", "Ge 2.12 0.14 3.72", "Ge -3.70 -2.20 0.01", "Ge 3.76 2.10 -0.01"]}, "warnings_in_any_run_including_those_set_aside": {"cutoff_below_recommended": "The cutoff of 420 eV is below the recommended 500 eV."}, "run_times": ["a first look at one charge, with several r²SCAN relaxations side by side, in our DFT code (73 atoms): 168 s on 16 vCPUs (AMD EPYC).", "a stretch of the search, which is many r²SCAN relaxations and elastic bands, in our DFT code, 2 runs (73 to 244 atoms): 1,284 to 1,370 s each on 16 vCPUs (AMD EPYC).", "r²SCAN single point, in our DFT code, 2 runs (73 atoms): 16 to 17 s each on 16 vCPUs (AMD EPYC).", "r²SCAN single point, at the higher cutoff and on the finer mesh, in our DFT code, 2 runs (244 atoms): 79 to 97 s each on 16 vCPUs (AMD EPYC).", "relaxations in r²SCAN and then in HSE06, in our DFT code (73 atoms): 56 s on 16 vCPUs (AMD EPYC).", "elastic bands in r²SCAN and then in HSE06, with their ends' relaxations, in our DFT code (73 atoms): 307 s on 16 vCPUs (AMD EPYC).", "HSE06 single point, in our DFT code (73 atoms): 48 s on 16 vCPUs (AMD EPYC).", "r²SCAN single points that test a closed shell against spin-polarised states, in our DFT code, 3 runs (73 to 244 atoms): 40 to 233 s each on 16 vCPUs (AMD EPYC)."]}